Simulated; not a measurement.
{"formula": "UB4O8", "space_group": "C2/c", "property": "band gap", "method": {"name": "HSE06, without phonons or spin–orbit coupling", "program": "dft", "known_error": "We have no test on such magnets, and in our tests on four magnetic dioxides of actinides HSE06 missed the measured gap by 0.3 eV on average."}, "notes": ["Spin–orbit coupling, which is left out, splits a partly filled f shell, and may change this gap markedly.", "The remaining notes are on the crystal's structure and ground state.", "The ground state's moments on uranium are the spins alone, without the orbital moments that spin–orbit coupling brings. The real moments on uranium, and their order, may be quite different, or they may vanish.", "r²SCAN+U can choose the wrong magnetic order, or give one to a crystal that really has none."], "caution": "The crystal's structure or ground state is in some doubt; see the notes after the results.", "structure": {"cell": {"a": 15.898, "b": 4.222, "c": 7.264, "beta": 114.11}, "sites": [["U", "4e", 0, 0.1632, 0.25], ["B", "8f", 0.1402, 0.3129, 0.9959], ["B", "8f", 0.1951, 0.1963, 0.7047], ["O", "8f", 0.0519, 0.231, 0.9967], ["O", "8f", 0.132, 0.1953, 0.8015], ["O", "8f", 0.1547, 0.3493, 0.5109], ["O", "8f", 0.2164, 0.1455, 0.1691]], "relaxed_in": "r²SCAN+U (U = 1 eV on uranium)", "starting_structure": "a calculated one from the Materials Project"}, "values": {"band_gap_eV": 2.84, "gap_type": "direct", "valence_top_at": "Γ", "conduction_bottom_at": "Γ", "least_direct_gap_eV": 2.84, "band_gap_with_spin_orbit_eV": null, "sizes_of_the_largest_moments_within_atomic_spheres_μB": {"U": 1.74}}, "ground_state": {"method": "r²SCAN+U", "program": "dft", "energy_above_hull_meV_per_atom": 0, "band_gap_eV": 1.35, "band_gap_with_spin_orbit_eV": 1.26, "magnetic_order": "ferromagnetic", "kind_of_order_is_decided_in_this_method": false}, "notes_on_the_results": {"notes": ["Both edges belong to the majority spin.", "HSE06 with spin–orbit coupling isn't set up here for magnets. The change that the coupling makes in r²SCAN+U would leave a gap of 2.75 eV, but what it does to this partly filled shell there needn't hold in HSE06.", "The remaining notes are on the crystal's structure and ground state.", "The magnetic order is undecided, since the lowest states are too close to rank with confidence.", "The gap depends on the order: in r²SCAN+U and on the same k-points, another state, with opposed spins and no net moment, has a gap that is 0.46 eV wider."]}, "run_times": {"this_property": ["HSE06 single point with band energies, 2 runs (26 atoms, 36 k-points, bands at 3 k-points, spin-polarised): 3.4 to 4.2 min each on 16 vCPUs (AMD EPYC).", "PBEsol+U single point, 2 runs (26 atoms, 12 k-points, spin-polarised): 10 to 66 s each on 4 vCPUs (AMD EPYC).", "PBEsol+U search for the lowest filling of the orbitals (26 atoms, 12 k-points, spin-polarised, light settings): 2.6 min on 4 vCPUs (AMD EPYC).", "Together these used 2.3 vCPU-hours."]}}